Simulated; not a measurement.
{"formula": "MgGeF6", "space_group": "P312", "property": "band gap", "method": {"name": "HSE06, without phonons or spin–orbit coupling, but for the values that name the coupling", "program": "dft"}, "notes": ["HSE06's band edges were sought on its k-mesh, at points where the ground state's bands lie at or near their edges, and where its own levels pointed to a narrower gap. So a place that symmetry doesn't fix is usually taken from those bands, and is only rough.", "Coordinates of k are in the reciprocal axes of the conventional cell."], "caution": "The crystal's structure or ground state is in some doubt; see the notes after the results.", "values": {"band_gap_eV": 8.55, "gap_type": "indirect", "valence_top_at": "near k = (0.33, 0.33, 0.02)", "conduction_bottom_at": "Γ", "least_direct_gap_eV": 8.68, "least_direct_gap_at": "Γ", "band_gap_with_spin_orbit_eV": 8.54}, "structure": {"cell": {"a": 4.762, "c": 4.491}, "sites": [["Mg", "1a", 0, 0, 0], ["Ge", "1d", "1/3", "2/3", 0.5], ["F", "6l", 0.0328, 0.3533, 0.2654]], "relaxed_in": "r²SCAN", "starting_structure": "a calculated one from the Alexandria database"}, "ground_state": {"method": "r²SCAN", "program": "dft", "energy_above_hull_meV_per_atom": 23, "band_gap_eV": 7.03, "magnetic_order": "none"}, "notes_on_the_results": {"notes": ["The gap with spin–orbit coupling is HSE06's, less the 0.01 eV that the coupling takes from the gap in r²SCAN on this structure.", "The remaining notes are on the crystal's structure and ground state.", "The crystal lies 23 meV per atom above another structure of this formula, one built by analogy with a form of MgSnF₆, in space group R-3."], "on_the_method": {"known_error": "In our tests on 19 halides to which it gave over 6 eV, HSE06 was 2 eV narrower than the measured gap on average."}}, "run_times": {"this_property": ["HSE06 single point with band energies (8 atoms, 80 k-points, bands at 5 k-points): 16 s on 16 vCPUs (AMD EPYC).", "r²SCAN+SOC single point with band energies (8 atoms, 5×5×5 k-mesh, with a search for the band edges over many further k-points): 15 s on 16 vCPUs (Intel Xeon).", "Together these used 8.3 vCPU-minutes.", "Of these, the runs added for a study of the band edges with spin–orbit coupling (methods run: r²SCAN+SOC) used 4.0 vCPU-minutes.", "A calculation may also rest on runs that weren't added for it."]}}